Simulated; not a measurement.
{"formula": "CaSe", "space_group": "Fm-3m", "property": "self-trapping of a carrier as a small polaron", "of": {"carrier": "hole"}, "method": {"name": "r²SCAN+rVV10 supercell at one k-point, searched from several distortions in PBEsol, with the carrier's self-interaction avoided by taking its energy from an orbital of the distorted, neutral cell and its forces from a run with a twentieth of it, and corrected for the cell's size", "program": "VASP 6.6.1, with our DFT code for the permittivities, and pydefect 0.10.1 for the correction", "known_error": "In 34 cases in oxides and halides, of which only three were free holes, it agreed with measurement on whether a carrier traps itself."}, "notes": ["A starting distortion around a single atom was calculated for Se, and for no other element.", "The remaining notes are on the crystal's structure and ground state.", "The gap in r²SCAN+rVV10 is typically 20 to 30% too narrow, by our tests."], "structure": {"cell": {"a": 5.908}, "sites": [["Ca", "4a", 0, 0, 0], ["Se", "4b", 0.5, 0.5, 0.5]], "relaxed_in": "r²SCAN+rVV10", "starting_structure": "a measured one from the Crystallography Open Database"}, "values": {"trapping_energy_eV": 0.0}, "ground_state": {"method": "r²SCAN+rVV10", "program": "our DFT code", "energy_above_hull_meV_per_atom": 0, "magnetic_order": "none"}, "notes_on_the_results": {"notes": ["The supercell has 54 atoms, and its images lie 12.5 Å apart. In that cell, at one mean-value k-point, away from Γ, VASP relaxed two starting distortions with PBEsol, and then with r²SCAN+rVV10 the lowest that stayed localised and the likeliest that didn't. In r²SCAN+rVV10, at that k-point, the undistorted cell's highest filled orbital is 95% on Se and 5% on Ca, counting only what lies within spheres about the atoms.", "No self-trapped hole was found. Held on a pair of Se that were 4.18 Å apart, it costs 0.49 eV more than a free hole at the valence-band top, and is on the verge of spreading out. So the trapping energy is given as 0. A large polaron, wider than the cell, isn't ruled out."]}, "run_times": {"this_property": ["Our DFT code, r²SCAN single point, 2 runs (2 atoms): 4 s (6×6×6 k-mesh) and 4 s (9×9×9 k-mesh) on 4 vCPUs (AMD EPYC).", "Our DFT code, r²SCAN single point with band energies, 2 runs (2 atoms, 6×6×6 k-mesh): 4 s (bands at 46 k-points) and 4 s (bands at 6 k-points) on 4 vCPUs (AMD EPYC).", "Our DFT code, r²SCAN DFPT Γ-point phonons, permittivity and Born charges with their ground state (2 atoms, 6×6×6 k-mesh, further k-points of its own for the field's response): 11 s on 4 vCPUs (AMD EPYC).", "pydefect, finite-size charge corrections, 4 runs: 3 to 4 s each on 4 vCPUs (AMD EPYC), summing to 13 s."]}}